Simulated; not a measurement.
{"series": "Capture at the (+1/0) level of Al on a group-IV site, in several hosts", "what_changes": "the host", "about": "These values are gathered from the members' own records, and the series may have further members that aren't given here. A pair of members is compared in the methods that have both. The methods disagree on it if two put it in opposite orders, each by more than any stated margin, and it's otherwise too close to tell if one is within that margin. Signs are counted likewise. A percentage is null where the mean size is within the margin. Agreement between methods doesn't show that they're right.", "quantities": [{"quantity": "the level above the valence band, in eV", "methods_and_checks": ["DFT, in supercells of 120 to 224 sites, with the screened hybrid HSE06, r²SCAN with 1/ε∞ of exact exchange (DD-r²SCAN), the middle-range hybrid HISS and plain r²SCAN. Each has its own band edges and its own curves, along the line between the two charges' minima. A small v is a vacancy. HSE06's levels passed their lab check, missing 55 measured ones, mostly in Si, Ge and GaN, by 0.13 eV on average (10% of the gap), while HISS's and r²SCAN's failed it. HSE06's differences within a host missed by 0.14 eV, nearly their own mean size, its only three in oxides were about 0.4 eV too shallow, and no gate oxide or silicon nitride was checked."], "members": [{"member": "Al_C in 4H-SiC", "note": "It lies on the hexagonal site of C. Its own record has further notes. The search for starts, in HSE06 or r²SCAN, met a state well under its own lowest Al_C(+1), at this charge or another, in which the host had rearranged further or another defect had formed. That state wasn't taken as a start. The search for starts, in HSE06 or r²SCAN, met a state well under its own lowest Al_C(0), at this charge or another, in which the host had rearranged further or another defect had formed. That state wasn't taken as a start.", "HSE06": 1.34, "DD-r²SCAN": 1.48, "HISS": 1.59, "r²SCAN": 1.0}, {"member": "Al_C in diamond", "note": "It's outside the gap in r²SCAN.", "HSE06": 0.07, "DD-r²SCAN": 0.17, "HISS": 0.15, "r²SCAN": -0.08}], "agreement": {"margin": 0.03, "all methods": {"on_each_member's_sign": {"agree": 1, "disagree": 1}, "on_each_pair's_order": {"agree": 1, "disagree": 0}}, "DD-r²SCAN against HSE06": {"on_each_member's_sign": {"agree": 2, "disagree": 0}, "on_each_pair's_order": {"agree": 1, "disagree": 0}, "mean_difference": 0.12, "mean_absolute_difference_as_percent_of_the_mean_size": 17.0, "mean_absolute_difference_in_changes_between_members_as_percent_of_their_mean_size": 3.1}, "HISS against HSE06": {"on_each_member's_sign": {"agree": 2, "disagree": 0}, "on_each_pair's_order": {"agree": 1, "disagree": 0}, "mean_difference": 0.165, "mean_absolute_difference_as_percent_of_the_mean_size": 23.4, "mean_absolute_difference_in_changes_between_members_as_percent_of_their_mean_size": 13.4}, "r²SCAN against HSE06": {"on_each_member's_sign": {"agree": 1, "disagree": 1}, "on_each_pair's_order": {"agree": 1, "disagree": 0}, "mean_difference": -0.245, "mean_absolute_difference_as_percent_of_the_mean_size": 34.8, "mean_absolute_difference_in_changes_between_members_as_percent_of_their_mean_size": 15.0}}}, {"quantity": "the mean of the two charges' relaxation energies, in eV", "methods_and_checks": ["DFT, in supercells of 120 to 224 sites, with the screened hybrid HSE06, r²SCAN with 1/ε∞ of exact exchange (DD-r²SCAN), the middle-range hybrid HISS and plain r²SCAN. Each has its own band edges and its own curves, along the line between the two charges' minima. A small v is a vacancy. These missed their lab check: 20 in HSE06, mostly in GaN, were too large by 0.17 eV on average (53% of their mean), as an offset and not a factor, though changes within a host were good to 28%."], "members": [{"member": "Al_C in 4H-SiC", "note": "It lies on the hexagonal site of C. Its own record has further notes.", "HSE06": 0.38, "DD-r²SCAN": 0.39, "HISS": 0.43}, {"member": "Al_C in diamond", "note": "HSE06's rests on an extended curve.", "HSE06": 0.19, "DD-r²SCAN": 0.2, "HISS": 0.27, "r²SCAN": 0.05}]}, {"quantity": "the classical barrier to capturing a hole, in eV, where the level is in the gap and the curves give one under 2.5", "methods_and_checks": ["DFT, in supercells of 120 to 224 sites, with the screened hybrid HSE06, r²SCAN with 1/ε∞ of exact exchange (DD-r²SCAN), the middle-range hybrid HISS and plain r²SCAN. Each has its own band edges and its own curves, along the line between the two charges' minima. A small v is a vacancy. These missed their lab check: half of 16 in HSE06 were 0.12 to 2.3 eV where the measured activation energy is under 0.09, so a high one doesn't show that the real capture is slow."], "members": [{"member": "Al_C in 4H-SiC", "note": "It lies on the hexagonal site of C. Its own record has further notes. HSE06's, DD-r²SCAN's, HISS's and r²SCAN's rest on an extended curve."}, {"member": "Al_C in diamond", "note": "HISS's rests on an extended curve.", "HSE06": 0.02, "DD-r²SCAN": 0.0, "HISS": 0.01}]}]}